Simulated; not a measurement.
{"material": "Zr₂Rh on β-Ga₂O₃(100)", "family": "contacts to zinc oxide and gallium oxide", "design": {"semiconductor": "beta-Ga2O3", "face": "(100)", "contact": "Zr2Rh"}, "name": "Zr₂Rh on β-Ga₂O₃(100)", "semiconductor": "beta-Ga2O3", "semiconductor_face": "(100)", "contact": "Zr2Rh", "contact_structure": "relaxed from COD 1524522", "contact_space_group": "I4/mcm", "spin": "none, so any magnetic order is left out", "terminating_element": null, "segregated_element": null, "method": "Periodic cells of alternating semiconductor and contact, each with two interfaces and its own orientation of the contact, which takes the strain. The learned potential PET-MAD chose each cell's endings and arrangement. The DFT code then relaxed all but the semiconductor's middle in r²SCAN (PAW, 480 eV). A barrier joins r²SCAN's Fermi level to the bulk's HSE06 band edges through the electrostatic potential in that middle. It and the interface energy are means of the cell's two interfaces. The interface energy is against the bulk semiconductor and the strained contact, whose strain energy is the learned potential's, at the chemical potentials given, which are in the middle of any range that is left free, and against the pure element for any added atoms. That with no reservoir has each cell at the potentials that favour it least, of those that the two crystals allow. A relaxation has settled once its forces are under 0.12 eV/Å and the next step promises under 0.03 eV, or once they are under 0.35 eV/Å and two steps have gained under 0.03 eV.", "check_against_measurements": {"summary": "This method failed its comparison with measurements on such contacts. Against published electron barriers of 28 contacts on ZnO and β-Ga₂O₃, it was 0.57 eV off (root mean square), and 0.28 eV too low on average. The difference between two contacts was 0.75 eV off, which is worse than the 0.25 eV of predicting none, as it makes barriers vary with the metal far more than measured ones do. Compounds and interface energies are unchecked. That comparison came before the search was made to favour stoichiometric faces, and a rerun of most of its cases was still worse than predicting none. The calculated gaps of ZnO and β-Ga₂O₃ are only 2.50 and 4.19 eV, against a measured 3.35 (as quoted in Allen's thesis, University of Canterbury, 2008) and 4.88 (as quoted by Mock et al., Physical Review B 96, 245205, 2017), so hole barriers are probably too low. So these values are this method's, and aren't known to be a real contact's.", "properties": {}}, "notes": ["every interface is clean and at 0 K; the search lets the outer 3 to 4 Å of each crystal mix, which for a reactive metal can take up most or all of the contact, as that may be only 11 Å thick", "the search is short and can miss the lowest arrangement, and the barriers have no image lowering or band bending", "the k-mesh is shifted to leave out the zone's centre, so states at a band's very edge aren't sampled; a negative barrier means that the Fermi level lies in the band, and its size is rough", "in choosing the cells, any more or less O than a stoichiometric face has was priced at whichever end of the semiconductor's range of chemical potentials favours it least"], "caution": "Some of these results are doubtful; see the notes after them.", "electron_barrier_eV": 0.13, "hole_barrier_eV": 4.05, "hse06_band_gap_eV": 4.19, "interface_energy_J_per_m2": -4.37, "interface_energy_with_no_reservoir_J_per_m2": -1.86, "values_are": "means over the cells", "cells_without_a_result": 0, "barrier_standard_error_eV": 0.25, "barrier_standard_error_is": "from the difference between a cell's two interfaces", "chemical_potentials_against_the_elements_eV": {"Ga": -2.61, "O": -1.74, "Zr": -0.44, "Rh": -0.89}, "cells": [{"contact_face": "(100)", "contact_strains_percent": [2.6, -6.4], "area_angstrom2": 35.3, "formula": "Ga35O57Rh7Zr16", "electron_barrier_eV": 0.18, "hole_barrier_eV": 4.0, "interface_energy_J_per_m2": -4.19, "rough_electron_barriers_at_the_semiconductors_upper_and_lower_faces_from_the_field_in_its_middle_eV": [-0.23, 0.59], "k_mesh": [6, 4, 1], "largest_force_eV_per_angstrom": 0.096, "relaxation_settled": true, "thickest_mixed_layer_angstrom": 3.4, "contact_atoms": 23, "contact_atoms_over_3.6_angstrom_from_the_semiconductors": 5, "structure_from_the_learned_potential": {"lattice_angstrom": [[0.0, 5.808, 0.0], [-6.077, 0.0, 0.0], [-1.317, -2.111, 40.308]], "species": ["O", "Rh", "Rh", "Rh", "Zr", "Ga", "Zr", "O", "Zr", "O", "O", "O", "O", "O", "O", "O", "Ga", "Ga", "Ga", "Ga", "O", "O", "O", "O", "Ga", "Ga", "Ga", "Ga", "O", "O", "O", "O", "O", "O", "O", "O", "Ga", "Ga", "Ga", "Ga", "O", "O", "O", "O", "Ga", "Ga", "Ga", "Ga", "O", "O", "O", "O", "O", "O", "O", "O", "Ga", "Ga", "Ga", "Ga", "O", "O", "O", "O", "Ga", "Ga", "Ga", "Ga", "O", "O", "O", "O", "O", "O", "O", "O", "Ga", "Ga", "Ga", "Ga", "O", "O", "O", "O", "Ga", "Ga", "O", "Ga", "Ga", "O", "O", "O", "O", "O", "Zr", "Zr", "O", "Ga", "Zr", "O", "Ga", "Zr", "Zr", "Rh", "Rh", "Zr", "Zr", "Zr", "Zr", "Rh", "Rh", "Zr", "Zr", "Zr", "Zr"], "cartesian_positions_angstrom": [[-0.478, 5.127, -16.573], [-3.87, 0.194, -16.085], [-4.373, 2.906, -16.077], [-1.995, 2.179, -15.582], [-0.081, 4.117, -14.699], [-3.038, 4.243, -14.257], [-4.507, 1.446, -13.435], [-6.029, 0.027, -13.457], [-1.508, 1.307, -13.161], [-6.057, 2.822, -12.991], [-3.082, 0.014, -12.973], [-3.043, 2.836, -12.784], [-4.617, 1.602, -11.13], [-1.461, 1.578, -11.052], [-1.49, 4.236, -10.904], [-4.587, 4.254, -10.902], [-3.059, 3.111, -10.834], [-6.058, 3.031, -10.813], [-4.564, 0.08, -10.044], [-1.507, 0.024, -9.969], [-3.051, 0.09, -9.014], [-6.058, 0.094, -8.984], [-3.042, 2.866, -8.938], [-6.074, 2.868, -8.906], [-1.524, 2.918, -7.865], [-4.554, 2.925, -7.857], [-3.042, 5.754, -7.041], [-6.072, 5.747, -7.036], [-1.524, 4.546, -7.038], [-4.551, 4.538, -7.008], [-1.524, 1.342, -6.892], [-4.551, 1.345, -6.886], [-3.036, 0.15, -5.064], [-0.002, 0.149, -5.068], [-3.038, 2.77, -4.931], [0.0, 2.77, -4.931], [-1.519, 1.561, -4.864], [-4.557, 1.561, -4.864], [-3.038, 4.38, -4.054], [0.0, 4.38, -4.054], [-1.519, 4.423, -3.02], [-4.557, 4.423, -3.02], [-1.519, 1.426, -2.931], [-4.557, 1.426, -2.931], [0.0, 1.469, -1.897], [-3.038, 1.469, -1.897], [-1.519, 4.288, -1.087], [-4.557, 4.288, -1.087], [0.0, 3.079, -1.02], [-3.038, 3.079, -1.02], [0.0, 5.69, -0.913], [-3.038, 5.69, -0.913], [-1.519, 4.504, 0.913], [-4.557, 4.504, 0.913], [-1.519, 1.308, 1.02], [-4.557, 1.308, 1.02], [0.0, 0.099, 1.087], [-3.038, 0.099, 1.087], [-1.519, 2.918, 1.897], [-4.557, 2.918, 1.897], [0.0, 2.961, 2.931], [-3.038, 2.961, 2.931], [0.0, 5.772, 3.02], [-3.038, 5.772, 3.02], [-4.557, 0.006, 4.054], [-1.519, 0.006, 4.054], [0.0, 2.826, 4.864], [-3.038, 2.826, 4.864], [-4.557, 1.616, 4.931], [-1.519, 1.616, 4.931], [-4.564, 4.24, 5.081], [-1.512, 4.239, 5.08], [-3.038, 3.044, 6.898], [0.0, 3.047, 6.94], [-3.039, 5.7, 7.001], [-0.001, 5.633, 7.098], [-1.548, 4.457, 7.028], [-4.531, 4.457, 7.028], [-0.001, 1.464, 7.893], [-3.036, 1.484, 7.906], [-4.56, 1.493, 8.98], [-1.515, 1.498, 8.984], [-1.609, 4.321, 8.988], [-4.469, 4.323, 8.989], [-0.002, 4.324, 9.791], [-3.038, 4.385, 10.145], [-0.012, 0.053, 10.859], [-4.578, 1.575, 10.894], [-1.5, 1.571, 10.906], [-6.074, 2.932, 11.068], [-3.04, 2.765, 11.079], [-3.026, 0.147, 11.174], [-4.876, 1.079, 12.827], [-1.236, 1.202, 12.846], [-6.042, 5.07, 12.841], [-3.062, 0.48, 13.53], [-1.608, 4.527, 13.848], [-3.978, 3.563, 14.059], [-0.071, 1.835, 14.561], [-1.949, 1.087, 15.266], [-4.686, 5.248, 15.715], [-1.513, 4.93, 15.968], [-3.489, 2.069, 16.426], [-5.763, 3.51, 17.365], [-5.758, 0.692, 17.58], [-1.562, 2.168, 18.764], [-3.619, 5.062, 18.493], [-0.587, 5.02, 19.657], [-4.637, 2.158, 19.7], [-2.537, 0.761, 20.932], [-2.685, 3.706, 20.741], [-4.656, 5.164, 21.89], [-0.579, 2.253, 22.118], [-3.599, 2.261, 23.088], [-1.567, 5.059, 23.244]]}, "structure_relaxed_in_r2scan": {"lattice_angstrom": [[0.0, 5.808, 0.0], [-6.077, 0.0, 0.0], [-1.214, -2.178, 40.298]], "species": ["O", "Rh", "Rh", "Rh", "Zr", "Ga", "Zr", "O", "Zr", "O", "O", "O", "O", "O", "O", "O", "Ga", "Ga", "Ga", "Ga", "O", "O", "O", "O", "Ga", "Ga", "Ga", "Ga", "O", "O", "O", "O", "O", "O", "O", "O", "Ga", "Ga", "Ga", "Ga", "O", "O", "O", "O", "Ga", "Ga", "Ga", "Ga", "O", "O", "O", "O", "O", "O", "O", "O", "Ga", "Ga", "Ga", "Ga", "O", "O", "O", "O", "Ga", "Ga", "Ga", "Ga", "O", "O", "O", "O", "O", "O", "O", "O", "Ga", "Ga", "Ga", "Ga", "O", "O", "O", "O", "Ga", "Ga", "O", "Ga", "Ga", "O", "O", "O", "O", "O", "Zr", "Zr", "O", "Ga", "Zr", "O", "Ga", "Zr", "Zr", "Rh", "Rh", "Zr", "Zr", "Zr", "Zr", "Rh", "Rh", "Zr", "Zr", "Zr", "Zr"], "cartesian_positions_angstrom": [[-0.497, 5.175, -16.525], [-3.941, 0.177, -15.952], [-4.442, 2.908, -16.061], [-2.046, 2.217, -15.519], [-0.091, 4.085, -14.669], [-3.071, 4.25, -14.219], [-4.503, 1.425, -13.434], [-6.023, 0.005, -13.388], [-1.503, 1.273, -13.153], [-6.057, 2.806, -12.923], [-3.066, 0.004, -12.91], [-3.046, 2.841, -12.758], [-4.602, 1.605, -11.061], [-1.474, 1.591, -10.994], [-1.492, 4.228, -10.857], [-4.582, 4.241, -10.849], [-3.055, 3.082, -10.833], [-6.058, 3.02, -10.835], [-4.562, 0.069, -10.022], [-1.509, 0.025, -9.961], [-3.047, 0.081, -8.971], [-6.062, 0.084, -8.949], [-3.038, 2.874, -8.899], [-6.071, 2.874, -8.88], [-1.517, 2.922, -7.862], [-4.553, 2.928, -7.855], [-3.038, 5.748, -7.037], [-6.07, 5.742, -7.032], [-1.52, 4.536, -6.979], [-4.55, 4.532, -6.959], [-1.521, 1.34, -6.861], [-4.55, 1.341, -6.857], [-3.036, 0.161, -5.026], [-0.001, 0.161, -5.028], [-3.038, 2.77, -4.931], [0.0, 2.77, -4.931], [-1.519, 1.561, -4.864], [-4.557, 1.561, -4.864], [-3.038, 4.38, -4.054], [0.0, 4.38, -4.054], [-1.519, 4.423, -3.02], [-4.557, 4.423, -3.02], [-1.519, 1.426, -2.931], [-4.557, 1.426, -2.931], [0.0, 1.469, -1.897], [-3.038, 1.469, -1.897], [-1.519, 4.288, -1.087], [-4.557, 4.288, -1.087], [0.0, 3.079, -1.02], [-3.038, 3.079, -1.02], [0.0, 5.69, -0.913], [-3.038, 5.69, -0.913], [-1.519, 4.504, 0.913], [-4.557, 4.504, 0.913], [-1.519, 1.308, 1.02], [-4.557, 1.308, 1.02], [0.0, 0.099, 1.087], [-3.038, 0.099, 1.087], [-1.519, 2.918, 1.897], [-4.557, 2.918, 1.897], [0.0, 2.961, 2.931], [-3.038, 2.961, 2.931], [0.0, 5.772, 3.02], [-3.038, 5.772, 3.02], [-4.557, 0.006, 4.054], [-1.519, 0.006, 4.054], [0.0, 2.826, 4.864], [-3.038, 2.826, 4.864], [-4.557, 1.616, 4.931], [-1.519, 1.616, 4.931], [-4.565, 4.229, 5.044], [-1.518, 4.228, 5.044], [-3.042, 3.043, 6.865], [-0.002, 3.045, 6.896], [-3.042, 5.7, 6.949], [-0.006, 5.647, 7.016], [-1.548, 4.461, 7.021], [-4.538, 4.463, 7.02], [-0.007, 1.456, 7.882], [-3.041, 1.475, 7.893], [-4.565, 1.477, 8.937], [-1.521, 1.483, 8.94], [-1.601, 4.327, 8.943], [-4.492, 4.336, 8.944], [-0.009, 4.309, 9.801], [-3.048, 4.386, 10.102], [-0.017, 0.034, 10.847], [-4.58, 1.541, 10.889], [-1.506, 1.548, 10.906], [-6.075, 2.859, 10.964], [-3.049, 2.763, 11.001], [-3.033, 0.158, 11.092], [-4.867, 1.095, 12.797], [-1.258, 1.273, 12.821], [-6.063, 5.09, 12.888], [-3.058, 0.567, 13.569], [-1.682, 4.636, 13.868], [-3.984, 3.652, 14.093], [-0.004, 1.845, 14.559], [-1.938, 1.207, 15.251], [-4.638, 5.357, 15.735], [-1.431, 5.07, 15.996], [-3.48, 2.097, 16.465], [-5.675, 3.607, 17.416], [-5.72, 0.791, 17.584], [-1.54, 2.217, 18.798], [-3.492, 5.121, 18.501], [-0.462, 5.083, 19.657], [-4.59, 2.205, 19.744], [-2.518, 0.753, 20.898], [-2.607, 3.73, 20.757], [-4.604, 5.155, 21.995], [-0.552, 2.182, 22.122], [-3.566, 2.292, 23.133], [-1.565, 5.018, 23.22]]}}, {"contact_face": "(110)", "contact_strains_percent": [2.6, -0.7], "area_angstrom2": 52.9, "formula": "Ga47O80Rh8Zr24", "electron_barrier_eV": 0.09, "hole_barrier_eV": 4.1, "interface_energy_J_per_m2": -4.54, "rough_electron_barriers_at_the_semiconductors_upper_and_lower_faces_from_the_field_in_its_middle_eV": [0.36, -0.18], "k_mesh": [6, 4, 1], "largest_force_eV_per_angstrom": 0.133, "relaxation_settled": true, "thickest_mixed_layer_angstrom": 2.9, "contact_atoms": 32, "contact_atoms_over_3.6_angstrom_from_the_semiconductors": 7, "structure_from_the_learned_potential": {"lattice_angstrom": [[0.0, 5.808, 0.0], [-9.115, 0.0, 0.0], [-0.236, -0.528, 37.299]], "species": ["Zr", "Zr", "Zr", "Zr", "Zr", "Zr", "O", "O", "O", "O", "O", "Zr", "O", "O", "Zr", "Ga", "Ga", "Ga", "O", "O", "O", "O", "O", "O", "Ga", "Ga", "Ga", "O", "Ga", "Ga", "Ga", "O", "O", "O", "O", "O", "O", "O", "O", "O", "O", "O", "Ga", "Ga", "Ga", "Ga", "Ga", "Ga", "O", "O", "O", "O", "O", "O", "Ga", "Ga", "Ga", "Ga", "Ga", "Ga", "O", "O", "O", "O", "O", "O", "O", "O", "O", "O", "O", "O", "Ga", "Ga", "Ga", "Ga", "Ga", "Ga", "O", "O", "O", "O", "O", "O", "Ga", "Ga", "Ga", "Ga", "Ga", "Ga", "O", "O", "O", "O", "O", "O", "O", "O", "O", "O", "O", "O", "Ga", "Ga", "Ga", "Ga", "Ga", "Ga", "O", "O", "O", "O", "O", "O", "Ga", "Ga", "Ga", "O", "Ga", "Ga", "Ga", "O", "O", "O", "O", "O", "O", "Ga", "Zr", "Zr", "O", "O", "O", "O", "O", "O", "Zr", "Zr", "Zr", "Zr", "Ga", "Zr", "Rh", "Rh", "Rh", "Rh", "Zr", "Zr", "Zr", "Zr", "Zr", "Zr", "Zr", "Zr", "Zr", "Rh", "Rh", "Rh", "Rh"], "cartesian_positions_angstrom": [[-0.094, 3.707, -14.308], [-4.85, 0.764, -13.932], [-7.856, 1.017, -12.964], [-3.229, 3.21, -12.732], [-1.815, 0.367, -12.692], [-6.388, 3.964, -12.685], [0.024, 5.03, -12.56], [-6.012, 0.14, -12.204], [-3.71, 1.236, -11.975], [-2.142, 4.352, -11.268], [-4.711, 3.648, -11.19], [-0.13, 3.238, -11.144], [-7.451, 4.112, -10.816], [-7.705, 1.416, -10.827], [-5.506, 1.652, -10.73], [-3.547, 4.486, -9.956], [-1.456, 0.877, -9.94], [-7.601, 5.627, -9.773], [-5.891, 0.123, -9.18], [-3.005, 0.156, -9.027], [-0.133, 5.737, -8.981], [-0.123, 2.881, -8.96], [-5.985, 2.774, -8.92], [-3.117, 3.019, -8.851], [-7.607, 2.87, -8.029], [-1.553, 3.008, -7.773], [-4.616, 2.927, -7.699], [-7.557, 4.554, -7.274], [-6.051, -0.014, -7.134], [-3.028, -0.015, -7.035], [0.003, 5.745, -7.046], [-4.558, 4.588, -7.002], [-7.603, 1.334, -6.985], [-1.538, 1.372, -6.912], [-1.532, 4.57, -6.887], [-4.544, 1.327, -6.852], [-3.032, 0.164, -5.058], [0.029, 0.148, -5.098], [-6.116, 0.14, -5.114], [-3.038, 2.77, -4.931], [0.0, 2.77, -4.931], [-6.076, 2.77, -4.931], [-1.519, 1.561, -4.864], [-7.596, 1.561, -4.864], [-4.557, 1.561, -4.864], [-3.038, 4.38, -4.054], [0.0, 4.38, -4.054], [-6.076, 4.38, -4.054], [-1.519, 4.423, -3.02], [-7.596, 4.423, -3.02], [-4.557, 4.423, -3.02], [-1.519, 1.426, -2.931], [-7.596, 1.426, -2.931], [-4.557, 1.426, -2.931], [0.0, 1.469, -1.897], [-6.076, 1.469, -1.897], [-3.038, 1.469, -1.897], [-1.519, 4.288, -1.087], [-7.596, 4.288, -1.087], [-4.557, 4.288, -1.087], [0.0, 3.079, -1.02], [-6.076, 3.079, -1.02], [-3.038, 3.079, -1.02], [0.0, 5.69, -0.913], [-6.076, 5.69, -0.913], [-3.038, 5.69, -0.913], [-1.519, 4.504, 0.913], [-7.596, 4.504, 0.913], [-4.557, 4.504, 0.913], [-1.519, 1.308, 1.02], [-7.596, 1.308, 1.02], [-4.557, 1.308, 1.02], [0.0, 0.099, 1.087], [-6.076, 0.099, 1.087], [-3.038, 0.099, 1.087], [-1.519, 2.918, 1.897], [-7.596, 2.918, 1.897], [-4.557, 2.918, 1.897], [0.0, 2.961, 2.931], [-6.076, 2.961, 2.931], [-3.038, 2.961, 2.931], [0.0, 5.772, 3.02], [-6.076, 5.772, 3.02], [-3.038, 5.772, 3.02], [-7.596, 0.006, 4.054], [-4.557, 0.006, 4.054], [-1.519, 0.006, 4.054], [0.0, 2.826, 4.864], [-6.076, 2.826, 4.864], [-3.038, 2.826, 4.864], [-7.596, 1.616, 4.931], [-4.557, 1.616, 4.931], [-1.519, 1.616, 4.931], [-7.609, 4.238, 5.058], [-4.541, 4.238, 5.078], [-1.52, 4.244, 5.087], [-9.103, 3.046, 6.896], [-6.095, 3.046, 6.872], [-3.027, 3.033, 6.918], [-6.076, 5.644, 6.962], [-0.019, 5.636, 7.107], [-3.022, 5.644, 7.104], [-7.598, 4.447, 7.013], [-4.548, 4.438, 7.047], [-1.533, 4.418, 7.072], [0.048, 1.484, 7.889], [-6.124, 1.447, 7.799], [-3.007, 1.464, 7.937], [-1.446, 1.627, 8.939], [-4.624, 1.545, 8.853], [-7.564, 1.466, 8.979], [-4.572, 4.261, 9.005], [-7.566, 4.312, 8.958], [-1.555, 4.255, 9.123], [-6.096, 4.08, 9.998], [-9.069, 4.492, 9.958], [-3.101, 4.455, 10.086], [-3.031, 0.409, 10.472], [-4.739, 1.191, 10.698], [-7.632, 1.467, 11.001], [-1.491, 1.408, 10.857], [-6.059, 2.535, 11.022], [-9.095, 0.251, 10.935], [-6.043, 5.612, 11.126], [-8.799, 3.092, 11.157], [-3.72, 3.878, 11.777], [-4.262, 1.065, 12.565], [-2.921, 2.356, 12.823], [-5.075, 5.036, 13.038], [-9.462, 3.102, 13.135], [-7.099, 4.252, 13.371], [-7.87, 1.556, 13.075], [-0.706, 5.071, 13.782], [-4.766, 3.208, 14.142], [-3.73, 5.277, 14.789], [-5.995, 0.527, 14.553], [-6.621, 2.544, 14.506], [-7.993, -0.211, 14.715], [-1.944, 0.303, 15.125], [-3.266, 3.286, 15.583], [-0.034, 2.157, 15.673], [-5.062, 0.219, 16.455], [-7.137, 4.614, 17.234], [-3.036, 1.77, 17.765], [-7.216, 1.824, 17.337], [-2.956, 4.806, 17.909], [-0.545, 0.928, 18.174], [-5.15, 3.139, 18.398], [-0.53, 3.978, 17.434], [-6.752, 0.241, 19.559], [-2.102, 3.187, 20.061], [-8.052, 3.109, 19.938], [-3.647, 0.318, 20.139], [-4.98, 3.131, 21.722], [-0.436, 0.234, 21.237], [-7.194, 1.675, 22.033], [-2.746, 4.511, 22.351], [-7.177, 4.645, 21.98], [-2.575, 1.55, 22.292]]}, "structure_relaxed_in_r2scan": {"lattice_angstrom": [[0.0, 5.808, 0.0], [-9.115, 0.0, 0.0], [0.159, -0.437, 37.139]], "species": ["Zr", "Zr", "Zr", "Zr", "Zr", "Zr", "O", "O", "O", "O", "O", "Zr", "O", "O", "Zr", "Ga", "Ga", "Ga", "O", "O", "O", "O", "O", "O", "Ga", "Ga", "Ga", "O", "Ga", "Ga", "Ga", "O", "O", "O", "O", "O", "O", "O", "O", "O", "O", "O", "Ga", "Ga", "Ga", "Ga", "Ga", "Ga", "O", "O", "O", "O", "O", "O", "Ga", "Ga", "Ga", "Ga", "Ga", "Ga", "O", "O", "O", "O", "O", "O", "O", "O", "O", "O", "O", "O", "Ga", "Ga", "Ga", "Ga", "Ga", "Ga", "O", "O", "O", "O", "O", "O", "Ga", "Ga", "Ga", "Ga", "Ga", "Ga", "O", "O", "O", "O", "O", "O", "O", "O", "O", "O", "O", "O", "Ga", "Ga", "Ga", "Ga", "Ga", "Ga", "O", "O", "O", "O", "O", "O", "Ga", "Ga", "Ga", "O", "Ga", "Ga", "Ga", "O", "O", "O", "O", "O", "O", "Ga", "Zr", "Zr", "O", "O", "O", "O", "O", "O", "Zr", "Zr", "Zr", "Zr", "Ga", "Zr", "Rh", "Rh", "Rh", "Rh", "Zr", "Zr", "Zr", "Zr", "Zr", "Zr", "Zr", "Zr", "Zr", "Rh", "Rh", "Rh", "Rh"], "cartesian_positions_angstrom": [[-0.199, 3.573, -14.248], [-4.798, 0.76, -13.918], [-7.782, 1.045, -12.961], [-3.228, 3.307, -12.8], [-1.702, 0.478, -12.745], [-6.422, 3.982, -12.697], [0.066, 5.021, -12.546], [-5.908, 0.158, -12.157], [-3.65, 1.329, -12.022], [-2.09, 4.385, -11.233], [-4.683, 3.672, -11.167], [-0.13, 3.251, -11.141], [-7.466, 4.12, -10.766], [-7.711, 1.444, -10.824], [-5.472, 1.727, -10.767], [-3.484, 4.459, -9.966], [-1.452, 0.843, -9.913], [-7.603, 5.672, -9.808], [-5.951, 0.165, -9.095], [-2.994, 0.115, -8.978], [-0.11, 5.74, -8.933], [-0.115, 2.866, -8.918], [-5.978, 2.814, -8.88], [-3.099, 3.015, -8.801], [-7.599, 2.886, -8.009], [-1.533, 3.009, -7.749], [-4.61, 2.932, -7.685], [-7.562, 4.524, -7.134], [-6.06, -0.022, -7.155], [-3.034, -0.027, -7.026], [0.017, 5.732, -7.027], [-4.56, 4.581, -6.933], [-7.608, 1.344, -6.92], [-1.542, 1.371, -6.869], [-1.53, 4.566, -6.838], [-4.539, 1.33, -6.82], [-3.03, 0.172, -5.016], [0.021, 0.159, -5.051], [-6.106, 0.155, -5.062], [-3.038, 2.77, -4.931], [0.0, 2.77, -4.931], [-6.076, 2.77, -4.931], [-1.519, 1.561, -4.864], [-7.596, 1.561, -4.864], [-4.557, 1.561, -4.864], [-3.038, 4.38, -4.054], [0.0, 4.38, -4.054], [-6.076, 4.38, -4.054], [-1.519, 4.423, -3.02], [-7.596, 4.423, -3.02], [-4.557, 4.423, -3.02], [-1.519, 1.426, -2.931], [-7.596, 1.426, -2.931], [-4.557, 1.426, -2.931], [0.0, 1.469, -1.897], [-6.076, 1.469, -1.897], [-3.038, 1.469, -1.897], [-1.519, 4.288, -1.087], [-7.596, 4.288, -1.087], [-4.557, 4.288, -1.087], [0.0, 3.079, -1.02], [-6.076, 3.079, -1.02], [-3.038, 3.079, -1.02], [0.0, 5.69, -0.913], [-6.076, 5.69, -0.913], [-3.038, 5.69, -0.913], [-1.519, 4.504, 0.913], [-7.596, 4.504, 0.913], [-4.557, 4.504, 0.913], [-1.519, 1.308, 1.02], [-7.596, 1.308, 1.02], [-4.557, 1.308, 1.02], [0.0, 0.099, 1.087], [-6.076, 0.099, 1.087], [-3.038, 0.099, 1.087], [-1.519, 2.918, 1.897], [-7.596, 2.918, 1.897], [-4.557, 2.918, 1.897], [0.0, 2.961, 2.931], [-6.076, 2.961, 2.931], [-3.038, 2.961, 2.931], [0.0, 5.772, 3.02], [-6.076, 5.772, 3.02], [-3.038, 5.772, 3.02], [-7.596, 0.006, 4.054], [-4.557, 0.006, 4.054], [-1.519, 0.006, 4.054], [0.0, 2.826, 4.864], [-6.076, 2.826, 4.864], [-3.038, 2.826, 4.864], [-7.596, 1.616, 4.931], [-4.557, 1.616, 4.931], [-1.519, 1.616, 4.931], [-7.611, 4.228, 5.022], [-4.549, 4.228, 5.039], [-1.53, 4.232, 5.05], [-9.11, 3.05, 6.858], [-6.106, 3.047, 6.836], [-3.041, 3.024, 6.886], [-6.091, 5.639, 6.924], [-0.026, 5.642, 7.026], [-3.035, 5.636, 7.044], [-7.611, 4.444, 7.023], [-4.559, 4.43, 7.042], [-1.536, 4.411, 7.088], [0.023, 1.472, 7.863], [-6.153, 1.443, 7.781], [-3.047, 1.437, 7.933], [-1.476, 1.658, 8.87], [-4.663, 1.525, 8.821], [-7.593, 1.487, 8.921], [-4.581, 4.242, 8.965], [-7.588, 4.309, 8.954], [-1.526, 4.295, 9.091], [-6.095, 4.08, 9.989], [-9.066, 4.491, 10.031], [-3.096, 4.422, 10.059], [-3.054, 0.398, 10.346], [-4.766, 1.135, 10.692], [-7.687, 1.555, 10.987], [-1.549, 1.447, 10.802], [-6.077, 2.502, 10.961], [-9.104, 0.337, 10.847], [-6.078, 5.594, 11.1], [-8.855, 3.087, 11.204], [-3.777, 3.876, 11.712], [-4.22, 0.967, 12.518], [-3.028, 2.399, 12.786], [-5.124, 4.997, 13.082], [-9.542, 2.992, 13.319], [-7.03, 4.243, 13.416], [-7.903, 1.638, 13.2], [-0.532, 5.03, 13.304], [-4.8, 3.097, 14.061], [-3.891, 5.219, 14.801], [-6.002, 0.622, 14.57], [-6.656, 2.631, 14.755], [-7.979, -0.114, 14.52], [-1.953, -0.102, 14.541], [-3.21, 3.178, 15.475], [-0.487, 1.557, 15.944], [-4.973, 0.227, 16.461], [-7.076, 4.667, 17.258], [-2.81, 1.658, 17.552], [-7.268, 1.782, 17.317], [-2.838, 4.695, 17.68], [-0.424, 0.727, 18.575], [-5.008, 3.106, 18.275], [-0.367, 3.97, 16.9], [-6.544, 0.389, 19.521], [-1.899, 3.301, 19.828], [-7.925, 3.313, 19.78], [-3.395, 0.358, 19.882], [-4.693, 3.239, 21.572], [-0.159, 0.269, 21.394], [-6.906, 1.838, 21.852], [-2.436, 4.602, 22.176], [-6.854, 4.766, 21.854], [-2.437, 1.685, 22.045]]}}], "notes_on_the_results": {"notes": ["in cells 1 and 2 one or more of the contact's atoms have at least four O neighbours, as in their oxide, which the mixed layer's thickness can miss; the barrier is that of this reacted interface", "in cells 1 and 2 the two interfaces together hold much more O than the semiconductor's formula gives, as the search could add and remove atoms; a real contact with less O to draw on could have another barrier", "at electron barriers under 0.31 eV the Fermi level is inside r²SCAN's own conduction band, whose electrons may hold the barrier up", "in all of its cells the two crystals have mixed, so the interface isn't abrupt: the barrier there is that of the mixed layer found, and not of the contact's own crystal and face, and the interface energy includes the heat of that reaction, as far as this thin cell and short search let it go", "the search could add or remove atoms at the chemical potentials given, as if from a reservoir, and the interface energy includes what that gained; had the two crystals been their only source, with pure elements left over, the same cells would give −1.86 J/m², or less if those elements reacted in turn", "the valence edge is the highest level on the k-mesh, without spin–orbit coupling, so the gap and the hole barrier may be a little over this method's converged values"]}, "run_times": ["structure search with the learned potential PET-MAD, 2 runs (115 to 159 atoms): 525 to 772 s each on 16 vCPUs (AMD EPYC).", "r²SCAN relaxation, 2 runs (115 to 159 atoms): 185 to 579 s each on 16 vCPUs (Intel Xeon).", "r²SCAN single point (115 atoms): 635 s on 16 vCPUs (Intel Xeon).", "r²SCAN single point (159 atoms): 301 s on 16 vCPUs (Intel Xeon)."]}